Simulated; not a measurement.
{"formula": "MgAl2O4", "space_group": "Fd-3m", "property": "sound speeds, the Debye temperature, and rough estimates of the thermal conductivity", "method": {"name": "Christoffel's equation for sound, starting from the crystal as relaxed in r²SCAN+D3", "program": "dft", "run_in": "r²SCAN+D3", "by_quantity": ["Debye temperature, longitudinal speed of sound, transverse speed of sound: r²SCAN+D3, from the elastic constants"], "in_general": "The elastic constants, from strained cells in the ground state's own method, give the speeds and the Debye temperature. Cahill's model gives the conductivity of a glass, and Slack's formula a rough one for the crystal, with no scattering calculated and the anharmonicity guessed from Poisson's ratio. In our test on 51 measured crystals, with r²SCAN's elastic constants, Slack's was typically off by a factor of 2.6, either way. The ground state's own program gives the stresses. Our own scripts fit the elastic constants to them, and apply the published formulas."}, "structure": {"origin_choice": 2, "cell": {"a": 8.059}, "sites": [["Mg", "8a", 0.125, 0.125, 0.125], ["Al", "16d", 0.5, 0.5, 0.5], ["O", "32e", 0.2635, 0.2635, 0.2635]], "relaxed_in": "r²SCAN+D3", "starting_structure": "a measured one from the Crystallography Open Database"}, "values": {"longitudinal_sound_speed_of_a_polycrystal_in_km/s": 9.81, "shear_sound_speed_of_a_polycrystal_in_km/s": 5.45, "Debye_mean_of_the_sound_speeds_in_km/s": 5.98, "highest_sound_speed_in_any_direction_in_km/s": 10.68, "lowest_sound_speed_in_any_direction_in_km/s": 4.14, "acoustic_impedance_of_a_polycrystal_in_MRayl": 35.4, "Debye_temperature_from_the_elastic_constants_in_K": 845, "least_lattice_thermal_conductivity_at_300_K_by_Cahill's_model_in_W/(m_K)": 1.67, "lattice_thermal_conductivity_at_300_K_by_Slack's_formula_in_W/(m_K)": 17.5}, "notes_on_the_results": {"notes": ["Sound, from the elastic constants by the DFT code's r²SCAN+D3: in a polycrystal 9.81 km/s lengthwise and 5.45 in shear, from a bulk modulus of 204 GPa, a shear modulus of 107 GPa and a density of 3.61 g/cm³. Its acoustic impedance is 35.4 MRayl.", "The three waves' speeds in km/s are 8.91, 6.56 and 6.56 along a. Over all directions they range from 4.14 to 10.68.", "Debye temperature: 845 K, from a mean speed of 5.98 km/s, which is over the single crystal's directions and weights the slowest waves most.", "Cahill's model gives 1.67 W/(m K) at 300 K for the conductivity that its lattice would have as a glass, which is roughly the least that it could have.", "Slack's formula gives 17 W/(m K) at 300 K, for 14 atoms in the primitive cell and a Grüneisen parameter of 1.64, which is only guessed from Poisson's ratio, 0.28. No scattering of phonons was calculated."]}, "run_times": {"this_calculation": ["r²SCAN+D3 relaxation in a fixed cell for the elastic constants, 3 runs (14 atoms, 5×5×5 k-mesh): from 3 s (1 step) to 19 s (5 steps) on 4 vCPUs (Intel Xeon), summing to 40 s."]}}